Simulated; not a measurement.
{"formula": "Y3NiSn3Ge2", "space_group": "P-62m", "property": "Bader charges", "method": {"name": "r²SCAN, with Bader's analysis of the density", "program": "our DFT code", "known_error": "In our tests on over 100 crystals, our DFT code's and VASP's mean charges of an element differed by 0.01 e in the median, and by about 0.3 e at most, in perchlorates, where our DFT code's match a calculation with all the electrons."}, "notes": ["A Bader charge is not an oxidation state: in a salt it's usually smaller, and in an alloy it also counts how the atoms share the space.", "Our own script averages the atoms' charges, and gives any maximum of the density on a bond between two like atoms of a non-metal or metalloid to those atoms.", "Electrons between the atoms, as in an electride, count as an atom's unless the density has a maximum there.", "The values leave out spin–orbit coupling."], "values": {"mean_charges_e": {"Y": 1.6, "Ni": -0.68, "Sn": -0.44, "Ge": -1.41}, "mean_basin_volumes_Å3": {"Y": 16.7, "Ni": 16.3, "Sn": 26.0, "Ge": 27.6}}, "structure": {"cell": {"a": 7.473, "c": 4.126}, "sites": [["Y", "3f", 0.3972, 0, 0], ["Ni", "1a", 0, 0, 0], ["Sn", "3g", 0.7607, 0, 0.5], ["Ge", "2d", "1/3", "2/3", 0.5]], "relaxed_in": "r²SCAN", "starting_structure": "a calculated one from the Alexandria database"}, "ground_state": {"method": "r²SCAN", "program": "our DFT code", "energy_above_hull_meV_per_atom": 108, "magnetic_order": "none"}, "run_times": {"this_property": ["Our DFT code, r²SCAN single point with Bader charges (9 atoms, 588 k-points): 79 s on 4 vCPUs (Intel Xeon)."]}}